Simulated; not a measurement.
{"series": "Atoms on a site of B, beside O on a site of N, in monolayer h-BN", "what_changes": "what is put in", "about": "These values are gathered from the members' own records, and the series may have further members that aren't given here. A pair of members is compared in the methods that have both. The methods disagree on it if two put it in opposite orders, each by more than any stated margin, and it's otherwise too close to tell if one is within that margin. Signs are counted likewise. A percentage is null where the mean size is within the margin. Agreement between methods doesn't show that they're right.", "quantities": [{"quantity": "the neutral defect's formation energy, with every element from its own phase, in eV", "methods_and_checks": ["Plane-wave DFT, of single defects or pairs in free-standing monolayers, in cells of 72 to 252 sites at Γ, with no spin–orbit coupling. Each charge's lowest shape and spin was searched for, and charged cells are corrected to a lone defect. HSE06, r²SCAN+rVV10 and rev-vdW-DF2 are relaxed on their own lattices. The screened hybrid, whose exact exchange follows the sheet's screening, is a single point on HSE06's structure. X_Y is X on a site of Y, v a vacancy, ad an adatom and i an interstitial. The levels missed their lab check, by about 15% of the gap against 12 that were measured on substrates, and ordered those no better than chance. HSE06's type of doping was right in 24 of 26 cases. No formation energy was checked against a measurement."], "members": [{"member": "v_B–O_N", "HSE06": 5.64, "r²SCAN+rVV10": 5.31, "rev-vdW-DF2": 5.32}, {"member": "Be_B–O_N", "HSE06": -0.89, "r²SCAN+rVV10": -0.98, "rev-vdW-DF2": -1.03}, {"member": "C_B–O_N", "HSE06": 4.32, "r²SCAN+rVV10": 4.27, "rev-vdW-DF2": 4.05}, {"member": "O_B–O_N", "note": "At the charge 0 the same atoms were 0.7 eV lower as another defect, in HSE06, which isn't counted. The defect bends or strains the whole cell, so its energies depend on the cell's size, and a substrate would change them.", "HSE06": 3.41, "r²SCAN+rVV10": 3.27, "rev-vdW-DF2": 2.95}, {"member": "Na_B–O_N", "note": "The defect bends or strains the whole cell, so its energies depend on the cell's size, and a substrate would change them.", "HSE06": 3.29, "r²SCAN+rVV10": 2.81, "rev-vdW-DF2": 2.71}, {"member": "Mg_B–O_N", "note": "The defect bends or strains the whole cell, so its energies depend on the cell's size, and a substrate would change them.", "HSE06": 1.57, "r²SCAN+rVV10": 1.36, "rev-vdW-DF2": 1.25}, {"member": "Al_B–O_N", "note": "The defect bends or strains the whole cell, so its energies depend on the cell's size, and a substrate would change them.", "HSE06": 1.36, "r²SCAN+rVV10": 1.16, "rev-vdW-DF2": 1.13}, {"member": "Si_B–O_N", "HSE06": 1.56, "r²SCAN+rVV10": 1.49, "rev-vdW-DF2": 1.29}, {"member": "P_B–O_N", "note": "The defect bends or strains the whole cell, so its energies depend on the cell's size, and a substrate would change them.", "HSE06": 2.39, "r²SCAN+rVV10": 2.33, "rev-vdW-DF2": 2.27}, {"member": "V_B–O_N", "note": "Its reservoir is a metal that HSE06 suits poorly. The defect bends or strains the whole cell, so its energies depend on the cell's size, and a substrate would change them.", "HSE06": 1.79, "r²SCAN+rVV10": 2.53, "rev-vdW-DF2": 3.14}, {"member": "Cu_B–O_N", "note": "The defect bends or strains the whole cell, so its energies depend on the cell's size, and a substrate would change them.", "HSE06": 4.19, "r²SCAN+rVV10": 4.36, "rev-vdW-DF2": 4.19}, {"member": "Zn_B–O_N", "note": "The defect bends or strains the whole cell, so its energies depend on the cell's size, and a substrate would change them.", "HSE06": 2.82, "r²SCAN+rVV10": 2.8, "rev-vdW-DF2": 2.67}, {"member": "Ga_B–O_N", "note": "The defect bends or strains the whole cell, so its energies depend on the cell's size, and a substrate would change them.", "HSE06": 2.6, "r²SCAN+rVV10": 2.46, "rev-vdW-DF2": 2.47}, {"member": "Ge_B–O_N", "note": "The defect bends or strains the whole cell, so its energies depend on the cell's size, and a substrate would change them.", "HSE06": 2.05, "r²SCAN+rVV10": 1.95, "rev-vdW-DF2": 1.73}, {"member": "As_B–O_N", "note": "The defect bends or strains the whole cell, so its energies depend on the cell's size, and a substrate would change them.", "HSE06": 2.89, "r²SCAN+rVV10": 2.84, "rev-vdW-DF2": 2.78}, {"member": "Nb_B–O_N", "note": "The defect bends or strains the whole cell, so its energies depend on the cell's size, and a substrate would change them. In HSE06 at the charge -1 the O is bonded only to the Nb, so the pair's name fits poorly there.", "HSE06": 4.45, "r²SCAN+rVV10": 4.56, "rev-vdW-DF2": 4.87}, {"member": "Ag_B–O_N", "note": "The defect bends or strains the whole cell, so its energies depend on the cell's size, and a substrate would change them.", "HSE06": 5.51, "r²SCAN+rVV10": 5.5, "rev-vdW-DF2": 5.18}, {"member": "Cd_B–O_N", "note": "The defect bends or strains the whole cell, so its energies depend on the cell's size, and a substrate would change them.", "HSE06": 4.38, "r²SCAN+rVV10": 4.32, "rev-vdW-DF2": 4.12}, {"member": "In_B–O_N", "note": "The defect bends or strains the whole cell, so its energies depend on the cell's size, and a substrate would change them.", "HSE06": 3.58, "r²SCAN+rVV10": 3.34, "rev-vdW-DF2": 3.38}, {"member": "Sn_B–O_N", "note": "The defect bends or strains the whole cell, so its energies depend on the cell's size, and a substrate would change them.", "HSE06": 2.39, "r²SCAN+rVV10": 2.19, "rev-vdW-DF2": 2.01}, {"member": "Sb_B–O_N", "note": "The defect bends or strains the whole cell, so its energies depend on the cell's size, and a substrate would change them.", "HSE06": 3.21, "r²SCAN+rVV10": 3.09, "rev-vdW-DF2": 3.01}, {"member": "Ta_B–O_N", "note": "The defect bends or strains the whole cell, so its energies depend on the cell's size, and a substrate would change them. In HSE06 at the charge -1 the O is bonded only to the Ta, so the pair's name fits poorly there.", "HSE06": 4.56, "r²SCAN+rVV10": 4.53, "rev-vdW-DF2": 4.43}, {"member": "Re_B–O_N", "note": "Its reservoir is a metal that HSE06 suits poorly. The defect bends or strains the whole cell, so its energies depend on the cell's size, and a substrate would change them. In HSE06 at the charges 0 and -1 the O is bonded only to the Re, so the pair's name fits poorly there.", "HSE06": 6.11, "r²SCAN+rVV10": 6.18, "rev-vdW-DF2": 5.94}, {"member": "Pb_B–O_N", "note": "The defect bends or strains the whole cell, so its energies depend on the cell's size, and a substrate would change them.", "HSE06": 2.77, "r²SCAN+rVV10": 2.59, "rev-vdW-DF2": 2.53}, {"member": "Bi_B–O_N", "note": "The defect bends or strains the whole cell, so its energies depend on the cell's size, and a substrate would change them.", "HSE06": 3.62, "r²SCAN+rVV10": 3.46, "rev-vdW-DF2": 3.37}], "agreement": {"margin": 0.1, "all methods": {"on_each_member's_sign": {"agree": 25, "disagree": 0}, "on_each_pair's_order": {"agree": 273, "disagree": 13, "too_close_to_tell": 14}}, "r²SCAN+rVV10 against HSE06": {"on_each_member's_sign": {"agree": 25, "disagree": 0}, "on_each_pair's_order": {"agree": 280, "disagree": 4, "too_close_to_tell": 16}, "mean_difference": -0.074, "mean_absolute_difference_as_percent_of_the_mean_size": 5.0, "mean_absolute_difference_in_changes_between_members_as_percent_of_their_mean_size": 11.8}, "rev-vdW-DF2 against HSE06": {"on_each_member's_sign": {"agree": 25, "disagree": 0}, "on_each_pair's_order": {"agree": 275, "disagree": 12, "too_close_to_tell": 13}, "mean_difference": -0.152, "mean_absolute_difference_as_percent_of_the_mean_size": 9.0, "mean_absolute_difference_in_changes_between_members_as_percent_of_their_mean_size": 16.8}}}, {"quantity": "the (+1/0) level, in eV above the middle of each method's own gap", "methods_and_checks": ["Plane-wave DFT, of single defects or pairs in free-standing monolayers, in cells of 72 to 252 sites at Γ, with no spin–orbit coupling. Each charge's lowest shape and spin was searched for, and charged cells are corrected to a lone defect. HSE06, r²SCAN+rVV10 and rev-vdW-DF2 are relaxed on their own lattices. The screened hybrid, whose exact exchange follows the sheet's screening, is a single point on HSE06's structure. X_Y is X on a site of Y, v a vacancy, ad an adatom and i an interstitial. The levels missed their lab check, by about 15% of the gap against 12 that were measured on substrates, and ordered those no better than chance. HSE06's type of doping was right in 24 of 26 cases. No formation energy was checked against a measurement."], "members": [{"member": "v_B–O_N", "note": "No such level was found in or near the gap."}, {"member": "Be_B–O_N", "note": "No such level was found in or near the gap."}, {"member": "C_B–O_N", "note": "HSE06's gap is 5.67 eV. At the charge +1, r²SCAN+rVV10 has another shape or spin than HSE06, and rev-vdW-DF2 starts from that.", "HSE06": -1.11, "screened hybrid": -0.88, "r²SCAN+rVV10": -1.33, "rev-vdW-DF2": -1.24}, {"member": "O_B–O_N", "note": "HSE06's gap is 5.67 eV. At the charge 0 the same atoms were 0.7 eV lower as another defect, in HSE06, which isn't counted.", "HSE06": -2.93, "screened hybrid": -2.8, "r²SCAN+rVV10": -3.01, "rev-vdW-DF2": -2.66}, {"member": "Na_B–O_N", "note": "HSE06's gap is 5.67 eV.", "HSE06": -2.42, "screened hybrid": -2.12, "r²SCAN+rVV10": -2.7, "rev-vdW-DF2": -2.6}, {"member": "Mg_B–O_N", "note": "HSE06's gap is 5.67 eV.", "HSE06": -3.03, "screened hybrid": -2.93, "r²SCAN+rVV10": -2.98, "rev-vdW-DF2": -2.6}, {"member": "Al_B–O_N", "note": "HSE06's gap is 5.67 eV.", "HSE06": -1.12, "screened hybrid": -0.96, "r²SCAN+rVV10": -1.48, "rev-vdW-DF2": -1.24}, {"member": "Si_B–O_N", "note": "HSE06's gap is 5.67 eV.", "HSE06": -1.59, "screened hybrid": -1.27, "r²SCAN+rVV10": -1.77, "rev-vdW-DF2": -1.82}, {"member": "P_B–O_N", "note": "HSE06's gap is 5.67 eV.", "HSE06": -0.77, "screened hybrid": -0.61, "r²SCAN+rVV10": -1.11, "rev-vdW-DF2": -0.86}, {"member": "V_B–O_N", "note": "HSE06's gap is 5.67 eV.", "HSE06": -1.35, "screened hybrid": -1.27, "r²SCAN+rVV10": -1.56, "rev-vdW-DF2": -1.18}, {"member": "Cu_B–O_N", "note": "HSE06's gap is 5.67 eV.", "HSE06": -3.02, "screened hybrid": -2.87, "r²SCAN+rVV10": -2.93, "rev-vdW-DF2": -2.52}, {"member": "Zn_B–O_N", "note": "HSE06's gap is 5.67 eV.", "HSE06": -3.23, "screened hybrid": -3.19, "r²SCAN+rVV10": -3.08}, {"member": "Ga_B–O_N", "note": "HSE06's gap is 5.67 eV.", "HSE06": -1.63, "screened hybrid": -1.51, "r²SCAN+rVV10": -2.01, "rev-vdW-DF2": -1.76}, {"member": "Ge_B–O_N", "note": "HSE06's gap is 5.67 eV.", "HSE06": -2.74, "screened hybrid": -2.52, "r²SCAN+rVV10": -2.98, "rev-vdW-DF2": -2.72}, {"member": "As_B–O_N", "note": "HSE06's gap is 5.67 eV.", "HSE06": -1.11, "screened hybrid": -0.97, "r²SCAN+rVV10": -1.44, "rev-vdW-DF2": -1.19}, {"member": "Nb_B–O_N", "note": "HSE06's gap is 5.67 eV. In HSE06 at the charge -1 the O is bonded only to the Nb, so the pair's name fits poorly there.", "HSE06": -0.8, "screened hybrid": -0.69, "r²SCAN+rVV10": -1.12, "rev-vdW-DF2": -0.82}, {"member": "Ag_B–O_N", "note": "HSE06's gap is 5.67 eV.", "HSE06": -2.77, "screened hybrid": -2.5, "r²SCAN+rVV10": -2.94, "rev-vdW-DF2": -2.6}, {"member": "Cd_B–O_N", "note": "HSE06's gap is 5.67 eV.", "HSE06": -2.91, "screened hybrid": -2.79, "r²SCAN+rVV10": -2.91, "rev-vdW-DF2": -2.57}, {"member": "In_B–O_N", "note": "HSE06's gap is 5.67 eV. At the charge +1, r²SCAN+rVV10 has another shape or spin than HSE06, and rev-vdW-DF2 starts from that.", "HSE06": -2.78, "screened hybrid": -2.73, "r²SCAN+rVV10": -3.05, "rev-vdW-DF2": -2.65}, {"member": "Sn_B–O_N", "note": "HSE06's gap is 5.67 eV.", "HSE06": -3.23, "screened hybrid": -3.15, "r²SCAN+rVV10": -3.1}, {"member": "Sb_B–O_N", "note": "HSE06's gap is 5.67 eV.", "HSE06": -1.23, "screened hybrid": -1.08, "r²SCAN+rVV10": -1.53, "rev-vdW-DF2": -1.31}, {"member": "Ta_B–O_N", "note": "HSE06's gap is 5.67 eV. In HSE06 at the charge -1 the O is bonded only to the Ta, so the pair's name fits poorly there.", "HSE06": -1.37, "screened hybrid": -1.05, "r²SCAN+rVV10": -1.68, "rev-vdW-DF2": -1.7}, {"member": "Re_B–O_N", "note": "HSE06's gap is 5.67 eV. In HSE06 at the charges 0 and -1 the O is bonded only to the Re, so the pair's name fits poorly there.", "HSE06": -2.04, "screened hybrid": -1.6, "r²SCAN+rVV10": -2.48, "rev-vdW-DF2": -2.75}, {"member": "Pb_B–O_N", "note": "HSE06's gap is 5.67 eV.", "HSE06": -3.03, "screened hybrid": -2.9, "r²SCAN+rVV10": -3.01, "rev-vdW-DF2": -2.62}, {"member": "Bi_B–O_N", "note": "HSE06's gap is 5.67 eV.", "HSE06": -1.41, "screened hybrid": -1.29, "r²SCAN+rVV10": -1.71, "rev-vdW-DF2": -1.47}], "agreement": {"margin": 0.1, "all methods": {"on_each_member's_sign": {"agree": 23, "disagree": 0}, "on_each_pair's_order": {"agree": 177, "disagree": 14, "too_close_to_tell": 62}}, "screened hybrid against HSE06": {"on_each_member's_sign": {"agree": 23, "disagree": 0}, "on_each_pair's_order": {"agree": 225, "disagree": 0, "too_close_to_tell": 28}, "mean_difference": 0.171, "mean_absolute_difference_as_percent_of_the_mean_size": 8.3, "mean_absolute_difference_in_changes_between_members_as_percent_of_their_mean_size": 10.7}, "r²SCAN+rVV10 against HSE06": {"on_each_member's_sign": {"agree": 23, "disagree": 0}, "on_each_pair's_order": {"agree": 202, "disagree": 2, "too_close_to_tell": 49}, "mean_difference": -0.187, "mean_absolute_difference_as_percent_of_the_mean_size": 10.9, "mean_absolute_difference_in_changes_between_members_as_percent_of_their_mean_size": 19.8}, "rev-vdW-DF2 against HSE06": {"on_each_member's_sign": {"agree": 21, "disagree": 0}, "on_each_pair's_order": {"agree": 151, "disagree": 11, "too_close_to_tell": 48}, "mean_difference": 0.0133, "mean_absolute_difference_as_percent_of_the_mean_size": 11.2, "mean_absolute_difference_in_changes_between_members_as_percent_of_their_mean_size": 33.2}}}, {"quantity": "the (0/-1) level, in eV above the middle of each method's own gap", "methods_and_checks": ["Plane-wave DFT, of single defects or pairs in free-standing monolayers, in cells of 72 to 252 sites at Γ, with no spin–orbit coupling. Each charge's lowest shape and spin was searched for, and charged cells are corrected to a lone defect. HSE06, r²SCAN+rVV10 and rev-vdW-DF2 are relaxed on their own lattices. The screened hybrid, whose exact exchange follows the sheet's screening, is a single point on HSE06's structure. X_Y is X on a site of Y, v a vacancy, ad an adatom and i an interstitial. The levels missed their lab check, by about 15% of the gap against 12 that were measured on substrates, and ordered those no better than chance. HSE06's type of doping was right in 24 of 26 cases. No formation energy was checked against a measurement."], "members": [{"member": "v_B–O_N", "note": "HSE06's gap is 5.67 eV.", "HSE06": 0.06, "screened hybrid": 0.42, "r²SCAN+rVV10": -0.25, "rev-vdW-DF2": -0.33}, {"member": "Be_B–O_N", "note": "No such level was found in or near the gap."}, {"member": "C_B–O_N", "note": "HSE06's gap is 5.67 eV. In rev-vdW-DF2 electrons reach far into the cell's vacuum, so that state may not be bound.", "HSE06": 2.88, "screened hybrid": 3.03, "r²SCAN+rVV10": 2.41, "rev-vdW-DF2": 2.52}, {"member": "O_B–O_N", "note": "HSE06's gap is 5.67 eV. At the charge -1, r²SCAN+rVV10 has another shape or spin than HSE06, and rev-vdW-DF2 starts from that. At the charge 0 the same atoms were 0.7 eV lower as another defect, in HSE06, which isn't counted.", "HSE06": 1.99, "screened hybrid": 2.1, "r²SCAN+rVV10": 1.5, "rev-vdW-DF2": 1.65}, {"member": "Na_B–O_N", "note": "HSE06's gap is 5.67 eV.", "HSE06": 0.53, "screened hybrid": 0.75, "r²SCAN+rVV10": 0.39, "rev-vdW-DF2": 0.53}, {"member": "Mg_B–O_N", "note": "HSE06's gap is 5.67 eV. In rev-vdW-DF2 electrons reach far into the cell's vacuum, so that state may not be bound.", "HSE06": 1.98, "screened hybrid": 2.19, "r²SCAN+rVV10": 1.6, "rev-vdW-DF2": 1.74}, {"member": "Al_B–O_N", "note": "HSE06's gap is 5.67 eV.", "HSE06": 2.15, "screened hybrid": 2.44, "r²SCAN+rVV10": 1.87, "rev-vdW-DF2": 1.9}, {"member": "Si_B–O_N", "note": "HSE06's gap is 5.67 eV.", "HSE06": 3.42, "screened hybrid": 3.71, "r²SCAN+rVV10": 3.0, "rev-vdW-DF2": 3.16}, {"member": "P_B–O_N", "note": "HSE06's gap is 5.67 eV.", "HSE06": 2.25, "screened hybrid": 2.56, "r²SCAN+rVV10": 1.95, "rev-vdW-DF2": 1.91}, {"member": "V_B–O_N", "note": "HSE06's gap is 5.67 eV. In HSE06, the screened hybrid, r²SCAN+rVV10, rev-vdW-DF2 and r²SCAN+rVV10 with spin–orbit coupling electrons reach far into the cell's vacuum, so that state may not be bound.", "HSE06": 2.45, "screened hybrid": 2.59, "r²SCAN+rVV10": 2.13, "rev-vdW-DF2": 2.31}, {"member": "Cu_B–O_N", "note": "HSE06's gap is 5.67 eV.", "HSE06": 1.14, "screened hybrid": 1.43, "r²SCAN+rVV10": 0.92, "rev-vdW-DF2": 0.86}, {"member": "Zn_B–O_N", "note": "HSE06's gap is 5.67 eV.", "HSE06": 1.88, "screened hybrid": 2.05, "r²SCAN+rVV10": 1.48, "rev-vdW-DF2": 1.64}, {"member": "Ga_B–O_N", "note": "HSE06's gap is 5.67 eV.", "HSE06": 1.16, "screened hybrid": 1.46, "r²SCAN+rVV10": 0.85, "rev-vdW-DF2": 0.75}, {"member": "Ge_B–O_N", "note": "HSE06's gap is 5.67 eV.", "HSE06": 2.66, "screened hybrid": 2.87, "r²SCAN+rVV10": 2.28, "rev-vdW-DF2": 2.4}, {"member": "As_B–O_N", "note": "HSE06's gap is 5.67 eV.", "HSE06": 1.95, "screened hybrid": 2.22, "r²SCAN+rVV10": 1.63, "rev-vdW-DF2": 1.64}, {"member": "Nb_B–O_N", "note": "HSE06's gap is 5.67 eV. In HSE06 at the charge -1 the O is bonded only to the Nb, so the pair's name fits poorly there.", "HSE06": 1.42, "screened hybrid": 1.94, "r²SCAN+rVV10": 1.09, "rev-vdW-DF2": 0.72}, {"member": "Ag_B–O_N", "note": "HSE06's gap is 5.67 eV.", "HSE06": 0.49, "screened hybrid": 0.7, "r²SCAN+rVV10": 0.39, "rev-vdW-DF2": 0.5}, {"member": "Cd_B–O_N", "note": "HSE06's gap is 5.67 eV.", "HSE06": 0.84, "screened hybrid": 0.95, "r²SCAN+rVV10": 0.42, "rev-vdW-DF2": 0.65}, {"member": "In_B–O_N", "note": "HSE06's gap is 5.67 eV.", "HSE06": 0.48, "screened hybrid": 0.74, "r²SCAN+rVV10": 0.17, "rev-vdW-DF2": 0.15}, {"member": "Sn_B–O_N", "note": "HSE06's gap is 5.67 eV.", "HSE06": 2.32, "screened hybrid": 2.51, "r²SCAN+rVV10": 1.96, "rev-vdW-DF2": 2.1}, {"member": "Sb_B–O_N", "note": "HSE06's gap is 5.67 eV.", "HSE06": 1.78, "screened hybrid": 2.05, "r²SCAN+rVV10": 1.49, "rev-vdW-DF2": 1.51}, {"member": "Ta_B–O_N", "note": "HSE06's gap is 5.67 eV. In HSE06 at the charge -1 the O is bonded only to the Ta, so the pair's name fits poorly there.", "HSE06": 1.21, "screened hybrid": 1.52, "r²SCAN+rVV10": 0.97, "rev-vdW-DF2": 0.98}, {"member": "Re_B–O_N", "note": "HSE06's gap is 5.67 eV. In HSE06 at the charges 0 and -1 the O is bonded only to the Re, so the pair's name fits poorly there.", "HSE06": 1.12, "screened hybrid": 1.37, "r²SCAN+rVV10": 0.93, "rev-vdW-DF2": 0.93}, {"member": "Pb_B–O_N", "note": "HSE06's gap is 5.67 eV.", "HSE06": 2.12, "screened hybrid": 2.29, "r²SCAN+rVV10": 1.77, "rev-vdW-DF2": 1.91}, {"member": "Bi_B–O_N", "note": "HSE06's gap is 5.67 eV.", "HSE06": 1.68, "screened hybrid": 1.94, "r²SCAN+rVV10": 1.41, "rev-vdW-DF2": 1.42}], "agreement": {"margin": 0.1, "all methods": {"on_each_member's_sign": {"agree": 23, "disagree": 1}, "on_each_pair's_order": {"agree": 237, "disagree": 3, "too_close_to_tell": 36}}, "screened hybrid against HSE06": {"on_each_member's_sign": {"agree": 23, "disagree": 0, "too_close_to_tell": 1}, "on_each_pair's_order": {"agree": 249, "disagree": 0, "too_close_to_tell": 27}, "mean_difference": 0.245, "mean_absolute_difference_as_percent_of_the_mean_size": 14.7, "mean_absolute_difference_in_changes_between_members_as_percent_of_their_mean_size": 10.0}, "r²SCAN+rVV10 against HSE06": {"on_each_member's_sign": {"agree": 23, "disagree": 0, "too_close_to_tell": 1}, "on_each_pair's_order": {"agree": 250, "disagree": 0, "too_close_to_tell": 26}, "mean_difference": -0.317, "mean_absolute_difference_as_percent_of_the_mean_size": 19.0, "mean_absolute_difference_in_changes_between_members_as_percent_of_their_mean_size": 11.1}, "rev-vdW-DF2 against HSE06": {"on_each_member's_sign": {"agree": 23, "disagree": 0, "too_close_to_tell": 1}, "on_each_pair's_order": {"agree": 248, "disagree": 3, "too_close_to_tell": 25}, "mean_difference": -0.267, "mean_absolute_difference_as_percent_of_the_mean_size": 16.1, "mean_absolute_difference_in_changes_between_members_as_percent_of_their_mean_size": 14.6}}}]}